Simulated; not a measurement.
{"fragment": "Co(CH3NC(CH2)NCH3)(Me-amd)", "formula": "CoC8H17N4", "abbreviations": {"Me-amd": "N,N'-dimethylacetamidinate, C4H9N2"}, "face": "CoSi₂(111)", "about": "Part of a network of reactions for the thermal atomic layer deposition of CoSi2 on itself. The slab was cut from the crystal at rev-vdW-DF2's lattice (a = 5.349 Å), and is 10.7 Å thick, with its lowest 50% of atoms held and Si outermost. In rev-vdW-DF2 it had the lowest surface energy of 18 endings of 9 low-index faces that aren't polar, each in its smallest cell, at chemical potentials midway between those of the film's equilibria with its two neighbouring solids. In rev-vdW-DF2's tests of this slab with Cl, CO and an adatom, a finer k-mesh than the energies' moved an energy of adsorption by up to 0.02 eV (1.6%), a wider cell (where the site was the same) by 0.01 eV (1.2%), and more held layers by 0.09 eV (7.5%), where the percentages are of those energies' mean size.", "method": "Plane-wave PAW DFT. rev-vdW-DF2 made the structures and vibrations, from starts that learned potentials proposed, and r²SCAN+rVV10, optB88-vdW and RPBE are single points on those structures. optB88-vdW is close kin to rev-vdW-DF2, so their agreement shows little, and RPBE has no dispersion, so it binds large fragments too weakly. A star marks what is adsorbed. Each fragment is alone in its cell on a clean face, where a film that grows is crowded and rough. Energies are electronic, with no zero-point energy unless they say so. The slab is Co48Si96, with its lowest 72 atoms held, in a cell of 1.49 nm² by 30 Å, with a dipole correction. Its k-mesh is 2×2 shifted for structures and 3×3 shifted for energies, which are extrapolated from a Gaussian smearing of 0.2 eV. Each energy had a search for lower electronic states. rev-vdW-DF2's also tested for a magnet, and the other methods have spin only where it found one. Free molecules and solids were relaxed in rev-vdW-DF2 too, in cells and meshes of their own, and each method has one cutoff for them and the slab. Atoms count as bonded within 1.22 times the sum of their covalent radii plus 0.1 Å, and hollows of different stacking aren't told apart. Wavenumbers are with the slab held still, so by the reduced mass the stretch of a bond to one of its atoms is too low, by up to about half where that atom is much the lighter.", "search": "The learned potential PET-MAD relaxed 64 starts, which were made by docking it at random sites. It then tried 32 changes to the lowest. Another learned potential relaxed 96 more starts. DFT relaxed 5 of the proposed structures. Its state came from none of those searches' starts, but from a second search or a saddle's descent.", "known_errors": ["Against 9 binding energies of H, O and small molecules on Ru, Rh and Ir, derived from measurements, the mean absolute error was 0.33 eV (29% of the mean size) in rev-vdW-DF2, 0.49 (43%) in r²SCAN+rVV10, 0.33 (29%) in optB88-vdW and 0.29 (25%) in RPBE. In rev-vdW-DF2, all of them were too strong. RPBE's error is mostly that of NH₃ and two alkanes, which it binds too weakly or not at all. In rev-vdW-DF2, 7 differences between them of over 0.2 eV (0.61 on average) were 25% off, and 100% had the right sign. So rev-vdW-DF2 missed our pass mark (0.2 eV and 25%, with differences under 50% off and 85% right in sign). Trends between faces are barely tested. No measured case had a halogen, a precursor or a large ligand, or was on Mo or a compound.", "In all 26 whole reactions that were checked against tabulated enthalpies (of metal halides, carbonyls and RuO₄), all four methods put the way from the gaseous precursor to the film too far uphill, by a mean 1.6 to 1.9 eV a molecule (47% to 57% of the mean size). Their spread doesn't show this error, and how it's shared among the steps is unknown.", "A random 75 early fragments were searched again, about three times as hard and from another seed. In rev-vdW-DF2 that found a state over 0.1 eV lower (3% of a mean formation energy) in 6 of them, by at most 0.8 eV. The larger ones among them had had about 50 to 65 starts on PET-MAD, where later ones have 112."], "first_starts_that_became_something_else_on_PET-MAD": {"Co(CH3NCCH2)(Me-amd)(CH3N)*": 1}, "formation_energy_eV": {"reaction": "Co(solid) + 8 CH4(g) + 4 NH3(g) → Co(CH3NC(CH2)NCH3)(Me-amd)* + 13.5 H2(g)", "rev-vdW-DF2": 6.61, "r²SCAN+rVV10": 7.65, "optB88-vdW": 6.36, "RPBE": 10.78, "range": "4.42 eV, 56% of their mean size (1.29 eV without RPBE)", "signs": "agree"}, "in_rev-vdW-DF2": {"bonded": "Co to 3 Co and 4 Si; N to 1 Si (×2); N to 1 Co and 1 Si", "bonds_to_the_slab_Å": {"Co1–Si(s)": [2.32, 2.32, 2.35, 2.41], "Co1–Co(s)": [2.55, 2.59, 2.68], "N6–Si(s)": [1.84], "N11–Si(s)": [1.85], "N11–Co(s)": [2.12], "N26–Si(s)": [1.84]}, "own_bonds_Å": {"C2–C5": 1.34, "Co1–N6": 2.25, "C5–N6": 1.42, "N6–C7": 1.47, "C5–N11": 1.45, "N11–C12": 1.49, "Co1–N20": 1.94, "C16–N20": 1.46, "N20–C21": 1.32, "C21–C22": 1.51, "C21–N26": 1.36, "N26–C27": 1.46}, "bader_charge_e": -1.81, "bader_charges_e": {"Co1": 0.13, "C2": -0.04, "C5": 0.6, "N6": -1.32, "C7": 0.31, "N11": -1.31, "C12": 0.29, "C16": 0.33, "N20": -1.11, "C21": 1.02, "C22": 0.02, "N26": -1.39, "C27": 0.32}, "work_function_eV": {"clean": 5.15, "with_it": 3.65}, "d_band_centre_of_the_bonded_atoms_when_clean_eV": -1.25, "largest_move_of_a_slab_atom_Å": 0.62, "poses_and_their_eV_above_it_on_the_structures_mesh": [["Co to 3 Co and 4 Si; N to 1 Si (×2); N to 1 Co and 1 Si", 0.0], ["Co to 3 Co and 4 Si; N to 1 Si (×2); N to 1 Co and 1 Si", 0.12], ["Co to 3 Co and 4 Si; C to 1 Si; N to 1 Si (×2)", 0.65], ["Co to 3 Co and 4 Si; N to 1 Si (×3); N to 1 Co and 1 Si; C to 1 Co", 1.09]], "structure_Å": "Co1 0.00 0.00 0.84; C2 -3.52 1.91 2.86; H3 -3.19 2.77 3.42; H4 -4.56 1.60 2.98; C5 -2.71 1.21 2.04; N6 -1.35 1.54 1.77; C7 -0.76 2.51 2.70; H8 0.27 2.71 2.38; H9 -1.30 3.46 2.69; H10 -0.76 2.09 3.72; N11 -3.19 0.04 1.35; C12 -3.34 -1.06 2.34; H13 -4.20 -0.86 2.99; H14 -2.43 -1.13 2.95; H15 -3.51 -2.01 1.81; C16 1.59 0.04 3.30; H17 1.66 1.05 2.89; H18 2.60 -0.40 3.24; H19 1.30 0.12 4.37; N20 0.61 -0.72 2.53; C21 0.27 -1.92 2.96; C22 0.84 -2.49 4.23; H23 1.90 -2.22 4.33; H24 0.76 -3.58 4.25; H25 0.32 -2.10 5.12; N26 -0.61 -2.66 2.23; C27 -1.27 -3.80 2.86; H28 -2.15 -4.07 2.25; H29 -0.62 -4.70 2.89; H30 -1.61 -3.56 3.88; Si(s) -0.06 0.00 -1.51; Co(s) 1.08 -1.82 -0.67; Co(s) 1.02 1.94 -0.70; Co(s) -2.17 -0.17 -0.50; Si(s) -0.89 -2.12 0.50; Si(s) -1.13 1.95 -0.02; Si(s) 2.18 0.11 0.03; Si(s) -4.48 0.07 0.03"}, "run_times": ["a search for a fragment's poses with the learned potential PET-MAD (174 atoms): 799 s on 16 vCPUs (AMD EPYC).", "relaxations with a learned potential, and not DFT (174 atoms): 33 s on one shared H100.", "rev-vdW-DF2 relaxation of a slab, 6 runs (144 to 174 atoms): 66 to 676 s each on 16 vCPUs (AMD EPYC).", "rev-vdW-DF2 single point on a slab, with a search for lower electronic states, 2 runs (144 atoms): 41 to 635 s each on 16 vCPUs (AMD EPYC).", "r²SCAN+rVV10 single point on a slab, with a search for lower electronic states, 2 runs (144 to 174 atoms): 256 to 461 s each on 16 vCPUs (AMD EPYC).", "optB88-vdW single point on a slab, with a search for lower electronic states, 2 runs (144 to 174 atoms): 76 to 291 s each on 16 vCPUs (AMD EPYC, Intel Xeon).", "RPBE single point on a slab, with a search for lower electronic states, 2 runs (144 to 174 atoms): 65 to 116 s each on 16 vCPUs (AMD EPYC, Intel Xeon).", "a run of the DFT code that needed more memory (174 atoms): 898 s on 16 vCPUs (Intel Xeon).", "rev-vdW-DF2 single point on a slab, with a search for lower electronic states (174 atoms): 425 s on 32 vCPUs (Intel Xeon).", "rev-vdW-DF2 force constants of an adsorbate by finite differences in the DFT code, 5 runs (174 atoms): 924 to 2,135 s each on 16 vCPUs (AMD EPYC, Intel Xeon)."]}